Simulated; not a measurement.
{"formula": "AgAl", "space_group": "Pmmn", "property": "relaxed structure and formation energy", "method": {"name": "r²SCAN", "program": "dft", "known_error": "On alloys and other crystals with few anions or none in our tests, it missed measured formation enthalpies by 0.05 eV per atom and volumes by 1.5% on average. Its competing phases and elements may have used one too. Put on one zero, their energies agreed within 0.13 meV per atom in nine of ten, but about one magnetic run in fifty ended in another state."}, "notes": ["A learned potential took the relaxation's first steps, and DFT finished it. No distortion of lower symmetry was looked for, except any that an order of spins or orbitals brings, so the crystal may be unstable against one.", "The hull is built from a list of measured and predicted phases of these elements, in the same method. Most of those were relaxed by a learned potential and then loosely by DFT, which in a few left the potential's cell as it was.", "In our tests the cohesive energies of 22 transition metals missed by 0.4 eV per atom on average, and a compound carries its elements' errors in proportion.", "The states at the Fermi level are averaged over about 0.1 eV.", "The formation energy is relative to fcc Ag and fcc Al."], "structure": {"origin_choice": 2, "cell": {"a": 2.902, "b": 4.719, "c": 4.765}, "sites": [["Ag", "2a", 0.25, 0.25, 0.1036], ["Al", "2b", 0.25, 0.75, 0.4061]], "relaxed_in": "r²SCAN", "before_relaxation": {"source": "a calculated one from the Alexandria database", "space_group": "Pmmn", "origin_choice": 2, "cell": {"a": 2.917, "b": 4.771, "c": 4.844}, "sites": [["Ag", "2a", 0.25, 0.25, 0.1071], ["Al", "2b", 0.25, 0.75, 0.4014]]}}, "values": {"formation_energy_eV_per_atom": -0.043, "energy_above_hull_meV_per_atom": 0, "cohesive_energy_eV_per_atom": 3.27, "band_gap_eV": 0.0, "states_at_fermi_level_per_eV_per_atom": 0.22, "unenhanced_sommerfeld_coefficient_mJ_per_K2_per_mol_of_atoms": 0.51, "density_g_per_cm3": 6.86, "volume_Å3_per_atom": 16.31, "magnetic_order": "none", "dimensions_of_bonding": 3, "is_polar": false, "nearest_neighbours_Å": {"Ag–Al": 2.75}, "neighbours": {"Ag": "6 Al (2 at 2.75, 2 at 2.77 and 2 at 2.83 Å) and 6 Ag (2 at 2.90 and 4 at 2.94 Å) [anticuboctahedron]", "Al": "6 Ag (2 at 2.75, 2 at 2.77 and 2 at 2.83 Å) and 6 Al (2 at 2.90 and 4 at 2.91 Å) [anticuboctahedron]"}, "lowest_mixture_of_other_formulas": [{"formula": "Ag3Al", "space_group": "R3", "share_of_atoms": 0.667, "formation_energy_eV_per_atom": -0.064, "structure_is_from": "the Materials Project"}, {"formula": "Al", "share_of_atoms": 0.333}], "energy_above_that_mixture_meV_per_atom": -1}, "measured": ["Measured on AlAg (R-3m): volume 17.18 Å³/atom (diffraction)."], "notes_on_the_results": {"notes": ["Another structure of this formula, one built by analogy with a form of Ag₂ZnAl, in space group Pmmn too, lies 1 meV per atom above the crystal, which counts as a tie, and has nearly the same volume.", "Another structure of this formula, in space group R-3m, lies 19 meV per atom above the crystal.", "The relaxed crystal is itself among the listed phases, one from Alexandria.", "No lower state came from starting with parallel spins."]}, "run_times": {"relaxation_and_ground_state": ["The learned potential PET-MAD, first guess at the structure, which DFT may not use (4 atoms): 15 s on 4 vCPUs (AMD EPYC).", "r²SCAN single point, 4 runs (4 atoms): from 5 s (128 k-points, spin-polarised) to 8 s (504 k-points, spin-polarised, light settings) on 4 vCPUs (AMD EPYC), summing to 26 s.", "r²SCAN relaxation (4 atoms, 576 k-points, 7 steps): 12 s on 4 vCPUs (AMD EPYC).", "r²SCAN relaxation (4 atoms, 3,200 k-points, 7 steps): 14 s on 16 vCPUs (AMD EPYC).", "r²SCAN single point with band energies (4 atoms, 648 k-points, bands at 508 k-points): 10 s on 4 vCPUs (AMD EPYC).", "Together these used 7.9 vCPU-minutes."]}}